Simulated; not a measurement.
{"formula": "Sr4O(SeO3)Se2", "space_group": "Pm", "property": "large polarons", "method": {"name": "r²SCAN, by Fröhlich's model and Feynman's solution of it, from the band masses, the Born charges and the vibrations at Γ", "program": "dft", "known_error": "In our tests on six simple semiconductors and halides, the electrons' coupling lay within 20% of the value that follows from measurements in five (listed by Devreese, arXiv:cond-mat/0004497) and was half of it in CuCl (whose measured phonon we took from memory), and holes, edges of d or f bands and compounds of Pb, Bi or Po weren't tested."}, "notes": ["Spin–orbit coupling is left out. Where an edge is made of the levels of Se, other than s levels, it can change that carrier's mass severalfold, and the other values change with the mass.", "Masses are in electron masses, at the polar phonons' energy from each band edge, and α is the Fröhlich coupling. The model leaves out short-range forces, which can trap a carrier whatever its α.", "Here k is in the reciprocal vectors of the cell that is given.", "The remaining notes are on the crystal's structure and ground state.", "The gap in r²SCAN is typically 20 to 30% too narrow, by our tests."], "structure": {"cell": {"a": 4.202, "b": 9.215, "c": 6.625, "beta": 108.35}, "sites": [["Sr", "1a", 0, 0, 0], ["Sr", "1b", 0.0506, 0.5, 0.0975], ["Sr", "2c", 0.7482, 0.2758, 0.4988], ["O", "1a", 0.8819, 0, 0.5886], ["O", "1b", 0.6701, 0.5, 0.332], ["O", "2c", 0.1809, 0.1422, 0.3557], ["Se", "1a", 0.2561, 0, 0.5379], ["Se", "2c", 0.4516, 0.2586, 0.8931]], "relaxed_in": "r²SCAN", "starting_structure": "a calculated one from the Alexandria database"}, "values": {"electron_frohlich_coupling": 2.61, "electron_polaron_binding_meV": 89, "electron_polaron_mass_m_e": 0.97, "hole_frohlich_coupling": 4.21, "hole_polaron_binding_meV": 148, "hole_polaron_mass_m_e": null, "mean_longitudinal_polar_phonon_meV": 33}, "ground_state": {"method": "r²SCAN", "program": "dft", "energy_above_hull_meV_per_atom": 116, "magnetic_order": "none"}, "notes_on_the_results": {"notes": ["ε∞ is 4.18 and ε₀ is 12.8, and 1/ε∞ − 1/ε₀, as a mean over directions, is 0.161. The longitudinal polar modes that screen most lie between 18 and 85 meV. One mean stands for them only roughly.", "Electrons, at Γ: the conductivity mass is 0.55, and α uses ⟨√m⟩² = 0.58. Summed over the polar modes, α is 2.61, and with a mean phonon of 33 meV the length √(ħ/2mω) is 14.2 Å. The polaron is bound by 88.8 meV, and its mass is 0.97.", "Holes, at the zone-boundary point k = (0, 0, 0.5): the conductivity mass is 0.86, and α uses ⟨√m⟩² = 1.6. Summed over the polar modes, α is 4.21, and with a mean phonon of 33 meV the length √(ħ/2mω) is 8.6 Å. The polaron is bound by 148 meV, and its mass is 12. With the band's anisotropy, the coupling is taken to add to the polaron's mass as α = 6.97 would in a round band. By direction and band, the masses run from about 0.31 to 7.9 or more, so one mass stands for them only roughly. The polaron's mass counts as no value, since at so strong a coupling it rises steeply with any error in α, and the carrier may trap itself. At 0.50 Å⁻¹ from this edge the band is still within 0.04 eV of it, where even the heaviest fitted mass would put it 0.12 eV away. So the band is flatter along that way than the model takes it to be, or has another valley there, and these carriers' values are rough. Another valley at a point near k = (0.5, 0.5, 0), 0.13 eV further from the gap, is left out."]}, "run_times": {"this_property": ["r²SCAN DFPT Γ-point phonons, permittivity and Born charges with their ground state (11 atoms, 60 k-points, further k-points of its own for the field's response): 40 s on 16 vCPUs (AMD EPYC).", "r²SCAN single point with band energies, 2 runs (11 atoms, 40 k-points, bands at 105 k-points): 12 to 16 s each on 16 vCPUs (Intel Xeon).", "r²SCAN single point with band energies, 3 runs (11 atoms, 40 k-points, bands at 15 k-points): 8 to 9 s each on 4 vCPUs (AMD EPYC), summing to 26 s.", "Together these used 20 vCPU-minutes."]}}